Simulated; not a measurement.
{"series": "Co(tmeda)Cl2* → Co(CH3N(CH2)CH2CH2N(CH3)CH3)Cl2* + H* (tmeda is tetramethylethylenediamine, C6H16N2), on the clean faces of conductors", "what_changes": "the face", "about": "These values are gathered from the members' own records, and the series may have further members that aren't given here. A pair of members is compared in the methods that have both. The methods disagree on it if two put it in opposite orders, each by more than any stated margin, and it's otherwise too close to tell if one is within that margin. Signs are counted likewise. A percentage is null where the mean size is within the margin. Agreement between methods doesn't show that they're right.", "quantities": [{"quantity": "the reaction's energy, in eV", "methods_and_checks": ["Plane-wave PAW DFT. rev-vdW-DF2 made the structures and vibrations, from starts that learned potentials proposed, and r²SCAN+rVV10, optB88-vdW and RPBE are single points on those structures. optB88-vdW is close kin to rev-vdW-DF2, so their agreement shows little, and RPBE has no dispersion, so it binds large fragments too weakly. A star marks what is adsorbed. Each fragment is alone in its cell on a clean face, where a film that grows is crowded and rough. Energies are electronic, with no zero-point energy unless they say so. Against 9 binding energies of H, O and small molecules on Ru, Rh and Ir, derived from measurements, the mean absolute error was 0.33 eV (29% of the mean size) in rev-vdW-DF2, 0.49 (43%) in r²SCAN+rVV10, 0.33 (29%) in optB88-vdW and 0.29 (25%) in RPBE. In rev-vdW-DF2, all of them were too strong. RPBE's error is mostly that of NH₃ and two alkanes, which it binds too weakly or not at all. In rev-vdW-DF2, 7 differences between them of over 0.2 eV (0.61 on average) were 25% off, and 100% had the right sign. So rev-vdW-DF2 missed our pass mark (0.2 eV and 25%, with differences under 50% off and 85% right in sign). Trends between faces are barely tested. No measured case had a halogen, a precursor or a large ligand, or was on Mo or a compound. In all 26 whole reactions that were checked against tabulated enthalpies (of metal halides, carbonyls and RuO₄), all four methods put the way from the gaseous precursor to the film too far uphill, by a mean 1.6 to 1.9 eV a molecule (47% to 57% of the mean size). Their spread doesn't show this error, and how it's shared among the steps is unknown."], "members": [{"member": "CoAl(110)", "note": "Co(tmeda)Cl2* has a moment, but r²SCAN+rVV10 would make the whole slab a magnet. So that method ran without spin, and its energy includes rev-vdW-DF2's change with spin, of -0.65 eV. Co(tmeda)Cl2* has a moment in RPBE that differs from rev-vdW-DF2's by over 2 μB, so that energy may include the slab's own magnetism. Co(CH3N(CH2)CH2CH2N(CH3)CH3)Cl2* has a moment, but r²SCAN+rVV10 would make the whole slab a magnet. So that method ran without spin, and its energy includes rev-vdW-DF2's change with spin, of -0.51 eV.", "rev-vdW-DF2": -0.6, "optB88-vdW": -0.41, "RPBE": -0.23}, {"member": "CoSi(100)", "note": "Co(tmeda)Cl2* has a moment, but r²SCAN+rVV10 would make the whole slab a magnet. So that method ran without spin, and its energy includes rev-vdW-DF2's change with spin, of -0.00 eV.", "rev-vdW-DF2": 0.44, "r²SCAN+rVV10": 0.42, "optB88-vdW": 0.53, "RPBE": 0.73}, {"member": "CoSi₂(110)", "rev-vdW-DF2": -0.49, "r²SCAN+rVV10": -0.65, "RPBE": -0.23}, {"member": "CoSi₂(111)", "rev-vdW-DF2": 0.0, "r²SCAN+rVV10": 0.46, "optB88-vdW": 0.2, "RPBE": 0.35}]}, {"quantity": "the barrier, as the rise from the reactants to the highest of them, the top and the products, in eV", "methods_and_checks": ["Plane-wave PAW DFT. rev-vdW-DF2 made the structures and vibrations, from starts that learned potentials proposed, and r²SCAN+rVV10, optB88-vdW and RPBE are single points on those structures. optB88-vdW is close kin to rev-vdW-DF2, so their agreement shows little, and RPBE has no dispersion, so it binds large fragments too weakly. A star marks what is adsorbed. Each fragment is alone in its cell on a clean face, where a film that grows is crowded and rough. Energies are electronic, with no zero-point energy unless they say so. Against 15 barriers of small molecules on Ru, Rh, Ir and NiAl, derived from measurements (three are those of functionals that match molecular beams, one of them RPBE), the mean absolute error was 0.41 eV (46% of the mean size) in rev-vdW-DF2, 0.50 (55%) in r²SCAN+rVV10, 0.35 (39%) in optB88-vdW and 0.16 (18%) in RPBE. On average rev-vdW-DF2 put the 7 from the gas 0.56 eV (77%) too low, the 5 splittings on the surface 0.29 eV (31%) too low and the 3 recombinations 0.28 eV (22%) too high. In rev-vdW-DF2, 29 differences between them of over 0.2 eV (0.87 on average) were 58% off, and 86% had the right sign. So rev-vdW-DF2 missed our pass mark (0.2 eV and 25%, with differences under 50% off and 85% right in sign). RPBE met it. Trends between faces are barely tested. No measured case had a halogen, a precursor or a large ligand, or was on Mo or a silicide. In all 26 whole reactions that were checked against tabulated enthalpies (of metal halides, carbonyls and RuO₄), all four methods put the way from the gaseous precursor to the film too far uphill, by a mean 1.6 to 1.9 eV a molecule (47% to 57% of the mean size). Their spread doesn't show this error, and how it's shared among the steps is unknown."], "members": [{"member": "CoAl(110)", "note": "Co(tmeda)Cl2* has a moment, but r²SCAN+rVV10 would make the whole slab a magnet. So that method ran without spin, and its energy includes rev-vdW-DF2's change with spin, of -0.65 eV. Co(tmeda)Cl2* has a moment in RPBE that differs from rev-vdW-DF2's by over 2 μB, so that energy may include the slab's own magnetism. Co(CH3N(CH2)CH2CH2N(CH3)CH3)Cl2* has a moment, but r²SCAN+rVV10 would make the whole slab a magnet. So that method ran without spin, and its energy includes rev-vdW-DF2's change with spin, of -0.51 eV. ", "rev-vdW-DF2": 0.6, "optB88-vdW": 0.75, "RPBE": 1.29}, {"member": "CoSi(100)", "note": "Co(tmeda)Cl2* has a moment, but r²SCAN+rVV10 would make the whole slab a magnet. So that method ran without spin, and its energy includes rev-vdW-DF2's change with spin, of -0.00 eV. ", "rev-vdW-DF2": 1.22, "r²SCAN+rVV10": 1.28, "optB88-vdW": 1.27, "RPBE": 1.11}, {"member": "CoSi₂(110)", "rev-vdW-DF2": 1.19, "r²SCAN+rVV10": 1.2, "optB88-vdW": 1.31, "RPBE": 1.39}, {"member": "CoSi₂(111)", "rev-vdW-DF2": 1.27, "r²SCAN+rVV10": 1.2, "optB88-vdW": 1.31, "RPBE": 1.08}]}]}